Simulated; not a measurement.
{"formula": "Ba2SrGe", "space_group": "Cmcm", "property": "orbital make-up of the electronic states", "method": {"name": "r²SCAN+rVV10, with Löwdin's projections of the states", "program": "our DFT code", "known_error": "In our tests on 61 crystals, our DFT code and VASP agreed within 0.05 eV on a centre and 1 point on a share nine times in ten, but another choice of orbitals often changes a share by 10 to 60% of itself, and typically moves a centre by 0.1 eV, or by 0.3 for an early metal's d and 0.7 for a metal's p."}, "notes": ["Our DFT code projects the states on free atoms' orbitals, made orthogonal by Löwdin's method, and our own script averages over energy, so counts and shares are approximate."], "caution": "Some of these results are doubtful; see the notes after them.", "structure": {"cell": {"a": 4.694, "b": 14.643, "c": 10.31}, "sites": [["Ba", "8f", 0, 0.1484, 0.0718], ["Sr", "4c", 0, 0.4137, 0.25], ["Ge", "4c", 0, 0.76, 0.25]], "relaxed_in": "r²SCAN+rVV10", "starting_structure": "a calculated one from the Alexandria database"}, "values": {"filled_shells": null, "shares_at_the_fermi_level_percent": null}, "ground_state": {"method": "r²SCAN+rVV10", "program": "our DFT code", "energy_above_hull_meV_per_atom": 86, "magnetic_order": "ferromagnetic", "kind_of_order_is_decided_in_this_method": false}, "notes_on_the_results": {"notes": ["A run for this analysis departs from the ground state's: a moment differs by 0.84 μB. So one of the two isn't converged, or they are in different states. For that reason its figures, which follow, don't count as the crystal's values. Filled states per atom, of the shells that this analysis covers, with their centre, and in brackets their mean energies around the 10% and the 90% mark: Ba 5p, 6.0 electrons at −14.26 eV (−14.64 to −13.97); Ge 4s, 1.8 electrons at −7.36 eV (−7.50 to −6.28); Ge 4p, 4.4 electrons at −1.12 eV (−1.97 to −0.32). Energies are from the Fermi level, and states are counted down to −17 eV. A shell may have gaps between its marks, and a little weight in a distant band can pull either one far out.", "A run for this analysis departs from the ground state's: a moment differs by 0.84 μB. So one of the two isn't converged, or they are in different states. For that reason its figures, which follow, don't count as the crystal's values. States at the Fermi level, per eV and per atom of each element: Ba 5d 0.339, Sr 4d 0.269, Ge 4s 0.004 and Ge 4p 0.179. So the states there are 48% Ba 5d, 19% Sr 4d, 13% Ge 4p and 20% in other orbitals. The d shells of Ba and Sr are wide enough to take in part of their neighbours' states, so their shares can be too high. All the states, of both spins, per eV and atom: 0.354 at the Fermi level. Below it they average 1.056 over 0.3 eV and 0.924 over 1.5 eV, and above it 0.789 and 1.040. Averaged over about 0.1 eV, the curve that gives those means has 0.718 at its own Fermi level, so the figures at the Fermi level depend much on how the states are smeared and sampled. Within 1.5 eV of the Fermi level, and averaged over about 0.1 eV, that density is highest (1.35) at −0.30 eV, and stays above half of that from −0.42 to +0.03 eV. It is lowest (0.41) at −0.55 eV.", "The remaining notes are on the crystal's structure and ground state.", "The magnetic order is undecided, since a rougher run with opposed spins, which are slight within the atomic spheres, ended near or below parallel spins and wasn't followed up. DFT often gives a metal weak moments that the real one lacks, so this one's may not be real."]}, "run_times": {"this_property": ["Our DFT code, r²SCAN+rVV10 single point with density of states, 8 runs (8 atoms, 1,575-point k-mesh for the density of states, spin-polarised): from 7.2 min (256 k-points) to 14 min (864 k-points) on 16 vCPUs (AMD EPYC), summing to 83 min.", "Of these, the runs added for the analysis of the shells (methods run: r²SCAN+rVV10) used 11 vCPU-hours.", "Of these, the runs added for the analysis of the Fermi level (methods run: r²SCAN+rVV10) used 11 vCPU-hours.", "A calculation may also rest on runs that weren't added for it."]}}